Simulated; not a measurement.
{"formula": "MnAu", "space_group": "P4/mmm", "property": "magnetic ground state among collinear orders", "method": {"name": "r²SCAN", "program": "dft", "known_error": "On metals of V to Ni other than oxides and halides in our tests, it told rightly whether a magnet has a net moment or is an antiferromagnet in 82 of 96, made strong magnets' net moments 14% too large on average, and gave moments to 13 of 22 that have no magnetic order. Its competing phases and elements may have used any of our builds. Put on one zero, their energies agreed within 0.13 meV per atom in nine of ten, but about one magnetic run in fifty ended in another state."}, "notes": ["The moments are spins alone, and a site's is that within a sphere whose radius is about 0.4 of its atom's shortest bond.", "The values with spin–orbit coupling rest on a further run, with no atom moved and the spins started along c. All the others leave it out.", "Plain r²SCAN's moments in the antiferromagnetic metals that we tested were about right where the measured ones are large, but 1 to 2 μB too high where those are about 2 μB or less. Plain r²SCAN also gives moments, small or large, to many metals that have no magnetic order.", "r²SCAN's large moments on Mn made several metals' volumes over 5% too large in our tests."], "caution": "Some of these results are doubtful; see the notes after them.", "values": {"magnetic_order": "antiferromagnetic", "kind_of_order_is_decided_in_this_method": true, "net_moment_μB_per_formula_unit": 0.0, "site_moments_μB": {"Mn": [4.21, -4.21]}, "with_spin_orbit": {"sizes_of_spin_moments_μB": {"Mn": 4.2}}, "without_it_on_the_same_k_points": {"sizes_of_spin_moments_μB": {"Mn": 4.21}}, "list_of_orders": [{"order": "the ground state's order (spins opposed in half of the Mn–Mn pairs at 3.19 Å, none at 3.26 Å and all at 4.51 Å)", "energy_meV_per_magnetic_atom": -102}, {"order": "spins opposed in none of the Mn–Mn pairs at 3.19 Å, all at 3.26 Å and none at 4.51 Å", "energy_meV_per_magnetic_atom": -97}, {"order": "spins opposed in all of the Mn–Mn pairs at 3.19 Å, all at 3.26 Å and none at 4.51 Å", "energy_meV_per_magnetic_atom": -67}, {"order": "spins opposed in half of the Mn–Mn pairs at 3.19 Å, none at 3.26 Å and half at 4.51 Å", "energy_meV_per_magnetic_atom": -19.6}, {"order": "parallel spins", "energy_meV_per_magnetic_atom": 0}]}, "structure": {"cell": {"a": 3.279, "c": 3.061}, "sites": [["Mn", "1a", 0, 0, 0], ["Au", "1d", 0.5, 0.5, 0.5]], "relaxed_in": "r²SCAN", "starting_structure": "a calculated one from the Alexandria database"}, "ground_state": {"method": "r²SCAN", "program": "dft", "energy_above_hull_meV_per_atom": 0}, "notes_on_the_results": {"notes": ["By their coarse meshes of k-points, the list's energies can be several meV off.", "The crystal's relaxation began in space group Pmma with 4 atoms in the primitive cell, and ended within 0.03 Å of the higher symmetry of space group P4/mmm.", "Spins are opposed in all of the Mn–Mn pairs at 3.06 Å and in none at 3.28 Å. The spins form alternating (001) layers, 3.1 Å apart.", "This is the lowest state found from eight collinear starts. The list's distances and energies, per Mn, are from rougher runs with fewer k-points, on the structure to which parallel spins first relaxed. With the two compared states relaxed and with the full k-points, this state lies 114 meV per Mn below parallel spins. The list leaves out further states, from +13.2 up."]}}